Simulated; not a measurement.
{"material": "Nb(110) on HfO₂(001) (tetragonal zirconia structure)", "family": "metal films on oxides and halides", "design": {"metal": "Nb(110)", "substrate": "t-HfO2(001)"}, "interface": "Nb(110) on HfO₂(001) (tetragonal zirconia structure)", "metal_structure": "bcc", "model": "A clean film on a clean face, at 0 K. It is strained to a common cell with at least six of its atoms to a layer, and never to a smaller one or a multiple of that, even where the two lattices match, so it usually meets the face at many different sites. The work of adhesion is the work to part them, or twice the metal's surface energy if that is less. The contact angle follows from it by the Young–Dupré equation.", "method": "r²SCAN+rVV10 with PAW at 450 eV, in the DFT code. The learned potential PET-MAD searched for the face's reconstruction and the film's placing, and DFT relaxed the lowest that it found, with the ceramic's lower half held and the film's outer layers rigid. There is no dipole correction. Each material's crystal and surface energy, and an insulator's band edges, were calculated once beforehand, and aren't among this design's timed runs.", "check_against_measurements": {"summary": "The work of adhesion was compared with published wetting, mostly read at second hand (Harding 1970, Ogino 1973, Li 1992, Gladkikh 2015, and others). Nearly all is of liquid drops, whose works were divided by 0.78, the median ratio of the liquids' measured tensions to the calculated surface energies. On 46 pairs, changes were 0.73 J/m² off, against 0.84 for predicting none, but changes of substrate alone were no better than predicting none, and Fe, Co and Ni on silica came out about 1 J/m² too low. So the least change is supported only for a change of metal. A single contact angle, fitted to all pairs, does better, at 0.60. Pairs that reacted in the laboratory were left out, though some are allowed here, such as Ti on MgO. The angle was not scored, and the height and the barrier are unchecked. Three pairs that were found later, on Y₂O₃ and BaTiO₃, were missed by 0.4 to 0.6 J/m², and leave those figures nearly as they are. Only 16 of the listed crystals were compared, so the rest are unchecked, as are films of Sb, Bi and compounds.", "properties": {"work of adhesion": {"bar": "missed, with an error in a change of 0.73 J/m² where at most 0.45 was allowed, and 73% of signs right where 80% were needed", "least_change_taken_as_resolved": "0.8 J/m²"}}, "failed": {"a work of adhesion's change between two substrates": "an error in a change of 0.68 J/m², against a bar of 0.45 and 0.60 for predicting no change"}}, "work_of_adhesion_J_per_m2": 2.37, "work_to_part_J_per_m2": 2.37, "work_to_part_before_sides_relax_J_per_m2": 3.82, "work_to_part_by_PET_MAD_J_per_m2": 1.86, "given_back_as_sides_relax_J_per_m2": {"film": 0.18, "ceramic": 1.27}, "contact_angle_degrees": 93, "metal_surface_energy_J_per_m2": 2.48, "ceramic_surface_energy_mean_of_both_faces_J_per_m2": 1.74, "first_layer_above_highest_ceramic_atom_angstrom": 1.44, "first_layer_to_nearest_ceramic_atom": {"Nb–O": {"least_angstrom": 2.15, "mean_angstrom": 2.23, "film_atoms": 10, "film_atoms_near_the_least": 10, "near_means_within_angstrom": 0.35}, "Nb–Hf": {"least_angstrom": 2.8, "mean_angstrom": 3.05, "film_atoms": 10, "film_atoms_near_the_least": 6, "near_means_within_angstrom": 0.35}}, "in_the_top_angstrom_of_a_cell_of_the_bare_face": "1 O and 1 Hf", "area_angstrom2": 76.4, "film_principal_strains": [0.0273, -0.0315], "angle_as_laid_between_film_shortest_in_plane_bond_and_face_shortest_repeat_degrees": 7.1, "k_mesh": [4, 3, 1], "electron_barrier_with_HSE06_edges_eV": 1.68, "ceramic_HSE06_gap_on_its_mesh_eV": 6.36, "barrier_range_over_the_middle_atoms_eV": 0.5, "barrier_definition": "The bulk's HSE06 conduction edge, lined up on the electrostatic potential at the slab's middle atoms, less the slab's r²SCAN+rVV10 Fermi level. The range is the span of those atoms' line-ups. That span is between single sites of a thin, relaxed slab, and isn't the mean's error. In 173 test designs the innermost atoms alone moved the mean by at most about 0.25 eV.", "bulk_HSE06_and_r2SCAN_edges_seconds_on_16_CPUs": 11, "structure_relaxed_by_PET_MAD": {"cell_angstrom": [[3.569, 7.137, 0.0], [-7.137, 7.137, 0.0], [0.0, 0.0, 29.501]], "elements": ["O", "O", "O", "O", "O", "O", "Hf", "Hf", "Hf", "Hf", "Hf", "Hf", "O", "O", "O", "O", "O", "O", "O", "O", "O", "O", "O", "O", "Hf", "Hf", "Hf", "Hf", "Hf", "Hf", "O", "O", "O", "O", "O", "O", "O", "O", "O", "O", "O", "O", "Hf", "Hf", "Hf", "Hf", "Hf", "Hf", "O", "O", "O", "O", "O", "O", "O", "O", "O", "O", "O", "O", "Hf", "Hf", "Hf", "Hf", "Hf", "Hf", "O", "O", "O", "O", "O", "O", "Nb", "Nb", "Nb", "Nb", "Nb", "Nb", "Nb", "Nb", "Nb", "Nb", "Nb", "Nb", "Nb", "Nb", "Nb", "Nb", "Nb", "Nb", "Nb", "Nb", "Nb", "Nb", "Nb", "Nb", "Nb", "Nb", "Nb", "Nb", "Nb", "Nb", "Nb", "Nb", "Nb", "Nb", "Nb", "Nb", "Nb", "Nb", "Nb", "Nb"], "positions_angstrom": [[-1.844, 3.571, 5.5], [-1.844, 7.14, 5.5], [-1.844, 10.708, 5.5], [-5.413, 7.14, 5.5], [1.724, 3.571, 5.5], [1.724, 7.14, 5.5], [-0.062, 10.708, 6.44], [-3.631, 7.139, 6.44], [-3.631, 10.708, 6.44], [3.506, 7.139, 6.44], [-0.062, 3.571, 6.44], [-0.062, 7.139, 6.44], [-3.628, 5.355, 7.374], [-3.628, 8.924, 7.374], [-3.628, 12.492, 7.374], [-0.059, 1.786, 7.374], [-0.059, 5.355, 7.374], [-0.059, 8.924, 7.374], [-1.828, 3.57, 8.092], [-1.828, 7.139, 8.092], [-1.828, 10.708, 8.092], [-5.396, 7.139, 8.092], [1.741, 3.57, 8.092], [1.741, 7.139, 8.092], [-1.78, 5.355, 9.068], [-1.78, 8.923, 9.068], [-5.349, 5.355, 9.068], [-5.349, 8.923, 9.068], [1.788, 5.355, 9.068], [-1.78, 1.786, 9.068], [-3.569, 5.353, 10.091], [-3.569, 8.922, 10.091], [-3.569, 12.49, 10.091], [0.0, 1.784, 10.091], [-0.0, 5.353, 10.091], [-0.0, 8.922, 10.091], [-1.76, 3.593, 10.763], [-1.779, 7.147, 10.673], [-1.794, 10.698, 10.658], [-5.334, 7.119, 10.686], [1.797, 3.569, 10.682], [1.801, 7.118, 10.714], [-3.594, 3.546, 11.619], [-3.561, 7.083, 11.649], [-3.578, 10.661, 11.632], [-7.128, 7.07, 11.666], [0.031, 3.562, 11.719], [-0.008, 7.189, 11.643], [-3.328, 5.305, 12.714], [-3.576, 8.884, 12.756], [-3.507, 12.394, 12.734], [0.199, 1.707, 12.69], [0.148, 5.438, 12.724], [0.424, 8.969, 12.607], [-1.29, 3.581, 13.533], [-1.638, 7.258, 13.262], [-1.634, 10.605, 13.246], [-5.197, 6.983, 13.256], [1.792, 3.527, 13.26], [2.055, 7.136, 13.39], [-1.672, 5.451, 14.236], [-2.016, 8.942, 14.384], [-1.589, 12.365, 14.296], [-5.316, 8.802, 14.136], [1.894, 5.31, 14.146], [1.782, 8.924, 14.256], [-3.357, 4.57, 15.136], [-3.815, 9.789, 15.38], [-3.474, 12.786, 15.404], [0.245, 1.549, 15.478], [0.146, 5.712, 15.402], [-0.1, 8.724, 15.122], [-4.105, 21.608, 16.822], [-4.315, 18.75, 17.039], [-4.723, 15.908, 17.131], [-1.589, 20.065, 16.947], [-6.716, 22.664, 17.016], [-7.005, 20.015, 16.94], [-7.296, 17.281, 16.773], [-1.96, 17.105, 16.929], [-9.57, 21.27, 16.86], [-6.357, 25.482, 16.869], [-2.754, 22.17, 19.288], [-3.059, 19.298, 19.297], [-3.41, 16.434, 19.323], [-3.753, 13.555, 19.274], [-5.184, 23.567, 19.267], [-5.557, 20.733, 19.317], [-5.961, 17.899, 19.317], [-7.676, 24.978, 19.273], [-8.062, 22.11, 19.318], [-8.419, 19.262, 19.278], [-4.147, 21.423, 21.67], [-4.504, 18.568, 21.67], [-4.86, 15.713, 21.67], [-1.649, 19.995, 21.67], [-6.645, 22.85, 21.67], [-7.002, 19.995, 21.67], [-7.358, 17.14, 21.67], [-2.006, 17.14, 21.67], [-9.5, 21.423, 21.67], [-6.288, 25.705, 21.67], [-2.719, 22.136, 24.001], [-3.076, 19.282, 24.001], [-3.433, 16.427, 24.001], [-3.79, 13.572, 24.001], [-5.217, 23.564, 24.001], [-5.574, 20.709, 24.001], [-5.931, 17.854, 24.001], [-7.715, 24.991, 24.001], [-8.072, 22.136, 24.001], [-8.429, 19.282, 24.001]]}, "structure_relaxed_by_DFT": {"cell_angstrom": [[3.569, 7.137, 0.0], [-7.137, 7.137, 0.0], [0.0, 0.0, 29.501]], "elements": ["O", "O", "O", "O", "O", "O", "Hf", "Hf", "Hf", "Hf", "Hf", "Hf", "O", "O", "O", "O", "O", "O", "O", "O", "O", "O", "O", "O", "Hf", "Hf", "Hf", "Hf", "Hf", "Hf", "O", "O", "O", "O", "O", "O", "O", "O", "O", "O", "O", "O", "Hf", "Hf", "Hf", "Hf", "Hf", "Hf", "O", "O", "O", "O", "O", "O", "O", "O", "O", "O", "O", "O", "Hf", "Hf", "Hf", "Hf", "Hf", "Hf", "O", "O", "O", "O", "O", "O", "Nb", "Nb", "Nb", "Nb", "Nb", "Nb", "Nb", "Nb", "Nb", "Nb", "Nb", "Nb", "Nb", "Nb", "Nb", "Nb", "Nb", "Nb", "Nb", "Nb", "Nb", "Nb", "Nb", "Nb", "Nb", "Nb", "Nb", "Nb", "Nb", "Nb", "Nb", "Nb", "Nb", "Nb", "Nb", "Nb", "Nb", "Nb", "Nb", "Nb"], "positions_angstrom": [[-1.844, 3.571, 5.5], [-1.844, 7.14, 5.5], [-1.844, 10.708, 5.5], [-5.413, 7.14, 5.5], [1.724, 3.571, 5.5], [1.724, 7.14, 5.5], [-0.062, 10.708, 6.44], [-3.631, 7.139, 6.44], [-3.631, 10.708, 6.44], [3.506, 7.139, 6.44], [-0.062, 3.571, 6.44], [-0.062, 7.139, 6.44], [-3.628, 5.355, 7.374], [-3.628, 8.924, 7.374], [-3.628, 12.492, 7.374], [-0.059, 1.786, 7.374], [-0.059, 5.355, 7.374], [-0.059, 8.924, 7.374], [-1.828, 3.57, 8.092], [-1.828, 7.139, 8.092], [-1.828, 10.708, 8.092], [-5.396, 7.139, 8.092], [1.741, 3.57, 8.092], [1.741, 7.139, 8.092], [-1.78, 5.355, 9.068], [-1.78, 8.923, 9.068], [-5.349, 5.355, 9.068], [-5.349, 8.923, 9.068], [1.788, 5.355, 9.068], [-1.78, 1.786, 9.068], [-3.569, 5.353, 10.091], [-3.569, 8.922, 10.091], [-3.569, 12.49, 10.091], [0.0, 1.784, 10.091], [0.0, 5.353, 10.091], [0.0, 8.922, 10.091], [-1.767, 3.59, 10.721], [-1.769, 7.148, 10.665], [-1.789, 10.694, 10.637], [-5.337, 7.119, 10.649], [1.8, 3.559, 10.665], [1.804, 7.116, 10.691], [-3.592, 3.545, 11.642], [-3.561, 7.072, 11.65], [-3.573, 10.641, 11.657], [-7.126, 7.051, 11.7], [0.021, 3.542, 11.728], [0.01, 7.178, 11.691], [-3.372, 5.317, 12.68], [-3.573, 8.853, 12.73], [-3.556, 12.373, 12.708], [0.131, 1.699, 12.695], [0.139, 5.398, 12.694], [0.382, 8.97, 12.596], [-1.363, 3.577, 13.46], [-1.63, 7.23, 13.255], [-1.683, 10.62, 13.191], [-5.295, 6.976, 13.176], [1.763, 3.488, 13.238], [1.982, 7.103, 13.353], [-1.677, 5.421, 14.241], [-1.983, 8.951, 14.342], [-1.627, 12.38, 14.268], [-5.301, 8.771, 14.129], [1.85, 5.268, 14.155], [1.832, 8.9, 14.253], [-3.412, 4.607, 15.065], [-3.823, 9.79, 15.324], [-3.495, 12.783, 15.349], [0.273, 1.52, 15.446], [0.113, 5.757, 15.364], [-0.083, 8.736, 15.065], [-4.094, 21.651, 16.789], [-4.334, 18.777, 17.01], [-4.692, 15.916, 17.102], [-1.613, 20.105, 16.892], [-6.689, 22.696, 16.953], [-7.061, 20.048, 16.871], [-7.322, 17.304, 16.731], [-1.967, 17.133, 16.872], [-9.572, 21.272, 16.795], [-6.386, 25.505, 16.806], [-2.754, 22.202, 19.214], [-3.076, 19.338, 19.223], [-3.415, 16.473, 19.253], [-3.781, 13.579, 19.208], [-5.202, 23.597, 19.198], [-5.589, 20.748, 19.228], [-5.968, 17.914, 19.214], [-7.717, 25.007, 19.192], [-8.079, 22.134, 19.21], [-8.442, 19.296, 19.209], [-4.158, 21.449, 21.541], [-4.515, 18.594, 21.541], [-4.872, 15.739, 21.541], [-1.66, 20.021, 21.541], [-6.656, 22.876, 21.541], [-7.013, 20.021, 21.541], [-7.37, 17.166, 21.541], [-2.017, 17.166, 21.541], [-9.511, 21.449, 21.541], [-6.299, 25.731, 21.541], [-2.731, 22.162, 23.871], [-3.088, 19.308, 23.871], [-3.444, 16.453, 23.871], [-3.801, 13.598, 23.871], [-5.229, 23.59, 23.871], [-5.586, 20.735, 23.871], [-5.942, 17.88, 23.871], [-7.727, 25.017, 23.871], [-8.084, 22.162, 23.871], [-8.44, 19.308, 23.871]]}, "run_times": ["search of a film's placings with PET-MAD (112 atoms): 139 s on 16 vCPUs (AMD EPYC).", "r²SCAN+rVV10 relaxation of a slab, 5 runs (40 to 112 atoms): 33 to 854 s each on 16 vCPUs (AMD EPYC, Intel Xeon).", "r²SCAN+rVV10 levels of a slab (112 atoms): 134 s on 16 vCPUs (AMD EPYC)."]}